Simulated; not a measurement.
{"formula": "Ba2Ag3AlGe4", "space_group": "P-4m2", "property": "Bader charges", "method": {"name": "r²SCAN, with Bader's analysis of the density", "program": "our DFT code", "known_error": "In our tests on over 100 crystals, our DFT code's and VASP's mean charges of an element differed by 0.01 e in the median, and by about 0.3 e at most, in perchlorates, where our DFT code's match a calculation with all the electrons."}, "notes": ["Sites are numbered by element in the order of the structure's list, and are given only where an element's atoms differ by 0.05 e or more.", "A Bader charge is not an oxidation state: in a salt it's usually smaller, and in an alloy it also counts how the atoms share the space.", "Our own script averages the atoms' charges, and gives any maximum of the density on a bond between two like atoms of a non-metal or metalloid to those atoms.", "Electrons between the atoms, as in an electride, count as an atom's unless the density has a maximum there."], "structure": {"cell": {"a": 4.492, "c": 11.349}, "sites": [["Ba", "2g", 0, 0.5, 0.252], ["Ag", "1a", 0, 0, 0], ["Ag", "2g", 0, 0.5, 0.6306], ["Al", "1b", 0.5, 0.5, 0], ["Ge", "1c", 0.5, 0.5, 0.5], ["Ge", "1d", 0, 0, 0.5], ["Ge", "2g", 0, 0.5, 0.8683]], "relaxed_in": "r²SCAN", "starting_structure": "a calculated one from the Alexandria database"}, "values": {"mean_charges_e": {"Ba": 1.27, "Ag": -0.38, "Al": 1.27, "Ge": -0.67}, "charges_of_unlike_sites_e": {"Ag1": -0.33, "Ag2": -0.4, "Ge1": -0.23, "Ge2": -0.2, "Ge3": -1.12}, "mean_basin_volumes_Å3": {"Ba": 25.9, "Ag": 21.9, "Al": 12.9, "Ge": 24.6}}, "ground_state": {"method": "r²SCAN", "program": "our DFT code", "energy_above_hull_meV_per_atom": 67, "magnetic_order": "none"}, "run_times": {"this_property": ["Our DFT code, r²SCAN single point with Bader charges (10 atoms, 384 k-points): 40 s on 4 vCPUs (AMD EPYC)."]}}